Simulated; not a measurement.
{"step": "CHCHCHCHCCH* → CHCHCH* + CHCCH*", "face": "HfN(100)", "about": "Part of a network of reactions for the thermal atomic layer deposition of HfN on itself. The slab was cut from the crystal at rev-vdW-DF2's lattice (a = 4.529 Å), and is 6.9 Å thick, with its lowest 50% of atoms held and Hf and N outermost. In rev-vdW-DF2 it had the lowest surface energy of 6 endings with the film's own formula, of 6 low-index faces that aren't polar, each in its smallest cell. In rev-vdW-DF2's tests of this slab with Cl, CO and an adatom, a finer k-mesh than the energies' moved an energy of adsorption by up to 0.02 eV (1.1%), a wider cell (where the site was the same) by 0.01 eV (0.6%), and more held layers by 0.07 eV (3.0%), where the percentages are of those energies' mean size. Its low work function can bring the program's warning of density in the vacuum, but 7.5 Å more vacuum moved the energies of NH₃, NH₂ and Br by at most 0.001 eV (0.1% of their binding). Vibrations are taken on a rigid slab, so by the reduced mass the stretch of a bond to one of its N, other than H's, can be a quarter or more too low.", "method": "Plane-wave PAW DFT in our DFT code. rev-vdW-DF2 made the structures and vibrations, from starts that learned potentials proposed, and r²SCAN+rVV10, optB88-vdW and RPBE are single points on those structures. optB88-vdW is close kin to rev-vdW-DF2, so their agreement shows little, and RPBE has no dispersion, so it binds large fragments too weakly. A star marks what is adsorbed. Each fragment is alone in its cell on a clean face, where a film that grows is crowded and rough. Energies are electronic, with no zero-point energy unless they say so. The slab is Hf40N40, with its lowest 40 atoms held, in a cell of 1.03 nm² by 25 Å, with a dipole correction. Its k-mesh is 2×2 shifted for structures and 3×3 for energies, which are extrapolated from a Gaussian smearing of 0.2 eV. Each energy had a search for lower electronic states. rev-vdW-DF2's also tested for a magnet, and the other methods have spin only where it found one. Wavenumbers are with the slab held still, so by the reduced mass the stretch of a bond to one of its atoms is too low, by up to about half where that atom is much the lighter. Reactants and products are each at their lowest found, and apart, from runs that aren't among those timed here. Atoms count as bonded within 1.22 times the sum of their covalent radii plus 0.1 Å, and hollows of different stacking aren't told apart.", "search": "The learned potential PET-MAD began 18 scans and 40 guesses with the bonds half made, and refined the lowest, which it also tried at 24 other places. Another learned potential climbed from 32 copies of the lowest tops. DFT tried 3 of the lowest paths, and a lower one may exist. Moves between sites and conformers are taken to be faster than the step. One calculator jumped between all these structures, which is the likely cause of any warning on its trajectory's energy.", "known_errors": ["Against 15 barriers of small molecules on Ru, Rh, Ir and NiAl, derived from measurements (three are those of functionals that match molecular beams, one of them RPBE), the mean absolute error was 0.41 eV (46% of the mean size) in rev-vdW-DF2, 0.50 (55%) in r²SCAN+rVV10, 0.35 (39%) in optB88-vdW and 0.16 (18%) in RPBE. On average rev-vdW-DF2 put the 7 from the gas 0.56 eV (77%) too low, the 5 splittings on the surface 0.29 eV (31%) too low and the 3 recombinations 0.28 eV (22%) too high. In rev-vdW-DF2, 29 differences between them of over 0.2 eV (0.87 on average) were 58% off, and 86% had the right sign. So rev-vdW-DF2 missed our pass mark (0.2 eV and 25%, with differences under 50% off and 85% right in sign). RPBE met it. Trends between faces are barely tested. No measured case had a halogen, a precursor or a large ligand, or was on Mo or a silicide.", "A random 162 steps were searched again on PET-MAD alone, about three times as hard and from another seed. In rev-vdW-DF2 its top was over 0.1 eV lower (about 14% of a typical barrier) in 24, and that much higher in 11. Only 10 of the lower ones were converged saddles that lead to the products, and those were at most 0.5 eV lower.", "As a test of the program alone, VASP made r²SCAN+rVV10 single points on the same structures for 1099 steps of smaller fragments without spin. Its barriers differed from our DFT code's by a mean 0.004 eV (0.6% of their mean size), and by at most 0.03."], "outcome": "The top is a saddle that was converged on DFT's forces, with a negative curvature along its mode. DFT relaxations from its two sides gave the structures before and after it. Those could stop at 0.05 eV/Å, so either may be a shelf and no true minimum.", "top_above_the_reactants_eV": {"rev-vdW-DF2": 1.35, "r²SCAN+rVV10": 1.28, "optB88-vdW": 1.27, "RPBE": 1.31, "range": "0.08 eV, 6% of their mean size (0.08 eV without RPBE)"}, "reaction_energy_eV": {"rev-vdW-DF2": 0.54, "r²SCAN+rVV10": 0.23, "optB88-vdW": 0.4, "RPBE": 0.25, "range": "0.31 eV, 87% of their mean size (0.31 eV without RPBE)", "signs": "agree"}, "rates": {"about": "By transition-state theory, at kT/h over the highest in free energy of the top and the two sides, with no tunnelling, diffusion or count of equivalent paths. Where two fragments meet, a constant is per site, and is to be multiplied by both coverages. The adsorbate's atoms vibrate harmonically on a rigid slab, with imaginary modes and those under 50 cm⁻¹ raised to that, which understates the entropy of what is loosely bound.", "°C": [200, 300, 400], "forward": {"rev-vdW-DF2_zero_point_change_to_the_top_eV": -0.12, "rev-vdW-DF2_prefactor_over_the_top_at_300_°C_per_s": "1.6e+13", "log10_rate_constant_per_s": {"rev-vdW-DF2": [0.0, 2.4, 4.0], "r²SCAN+rVV10": [0.6, 2.9, 4.5], "optB88-vdW": [0.8, 3.1, 4.7], "RPBE": [0.3, 2.7, 4.3], "range": [0.8, 0.7, 0.7], "range_without_RPBE": [0.8, 0.7, 0.7]}}, "backward": {"rev-vdW-DF2_zero_point_change_to_the_top_eV": -0.03, "rev-vdW-DF2_prefactor_over_the_top_at_300_°C_per_s": "4.4e+12", "log10_rate_constant_per_s": {"rev-vdW-DF2": [4.3, 5.8, 6.8], "r²SCAN+rVV10": [1.7, 3.6, 5.0], "optB88-vdW": [3.7, 5.3, 6.4], "RPBE": [1.6, 3.6, 4.9], "range": [2.7, 2.2, 1.9], "range_without_RPBE": [2.6, 2.2, 1.8]}}}, "in_rev-vdW-DF2": {"apart": {"CHCHCHCHCCH*": "C to 1 Hf (×5); C to 2 Hf", "CHCHCH*": "C to 2 Hf (×2); C to 1 Hf", "CHCCH*": "C to 1 Hf (×2); C to 2 Hf"}, "along_the_path": {"before": {"eV_against_the_top_on_the_structures_mesh": -1.36, "parting_C4–C6_Å": 1.5, "bonded": "C to 1 Hf (×5); C to 2 Hf"}, "top": {"eV_against_the_top_on_the_structures_mesh": 0.0, "parting_C4–C6_Å": 2.22, "bonded": "C to 1 Hf (×2); C to 2 Hf (×3)"}, "after": {"eV_against_the_top_on_the_structures_mesh": -0.77, "parting_C4–C6_Å": 3.56, "bonded": "C to 1 Hf (×2); C to 2 Hf (×3)"}}, "at_the_top": {"bonds_to_the_slab_Å": {"C1–Hf(s)": [2.27], "C3–Hf(s)": [2.84, 2.85], "C4–Hf(s)": [2.23], "C6–Hf(s)": [2.32, 2.56], "C10–Hf(s)": [2.3, 2.55]}, "own_bonds_Å": {"C1–C3": 1.31, "C3–C4": 1.34, "C6–C8": 1.44, "C8–C10": 1.42}, "bader_charge_e": -2.23, "bader_charges_e": {"C1": -0.36, "C3": -0.38, "C4": -0.32, "C6": -0.53, "C8": -0.12, "C10": -0.64}, "work_function_eV": {"clean": 2.87, "with_it": 3.43}, "d_band_centre_of_the_bonded_atoms_when_clean_eV": 1.44, "largest_move_of_a_slab_atom_Å": 0.38, "wavenumbers_cm-1": "390i 116 147 178 197 250 273 315 345 400 417 432 485 529 619 664 729 774 810 914 927 976 1069 1086 1188 1247 1358 1721 2889 2919 2941 3066 3092", "structure_Å": "C1 0.00 0.00 2.36; H2 -0.81 0.03 3.09; C3 1.22 0.44 2.51; C4 2.49 0.84 2.42; H5 3.13 1.18 3.23; C6 3.85 -0.86 1.98; H7 3.29 -1.45 2.72; C8 5.18 -0.54 2.41; H9 5.50 -1.09 3.32; C10 6.10 0.42 1.92; H11 7.01 0.47 2.54; Hf(s) -0.15 -0.14 0.10; Hf(s) 2.90 0.75 0.23; Hf(s) 3.86 -2.13 0.04; Hf(s) 5.92 1.80 0.08; Hf(s) 6.85 -1.12 0.03"}}, "run_times": ["a search for a fragment's poses with the learned potential PET-MAD (91 atoms): 966 s on 16 vCPUs (Intel Xeon).", "a search for a step's saddles with the learned potential PET-MAD (91 atoms): 652 s on 16 vCPUs (AMD EPYC).", "rev-vdW-DF2 search for a saddle and its ends in our DFT code, with the learned potential PET-MAD choosing the steps, 2 runs (91 atoms): 1,231 to 1,522 s each on 16 vCPUs (AMD EPYC, Intel Xeon).", "rev-vdW-DF2 relaxation of a slab in our DFT code (80 atoms): 41 s on 16 vCPUs (AMD EPYC).", "rev-vdW-DF2 single point on a slab in our DFT code, with a search for lower electronic states, 3 runs (80 to 91 atoms): 50 to 1,464 s each on 16 vCPUs (AMD EPYC, Intel Xeon).", "r²SCAN+rVV10 single point on a slab in our DFT code, with a search for lower electronic states, 2 runs (80 to 91 atoms): 185 to 598 s each on 16 vCPUs (AMD EPYC, Intel Xeon).", "optB88-vdW single point on a slab in our DFT code, with a search for lower electronic states, 2 runs (80 to 91 atoms): 68 to 117 s each on 16 vCPUs (AMD EPYC, Intel Xeon).", "RPBE single point on a slab in our DFT code, with a search for lower electronic states, 2 runs (80 to 91 atoms): 60 to 77 s each on 16 vCPUs (AMD EPYC).", "searches for saddles and their ends with a learned potential, and not DFT (91 atoms): 21 s on one shared H100.", "rev-vdW-DF2 force constants of an adsorbate by finite differences in our DFT code, 2 runs (91 atoms): 786 to 1,710 s each on 16 vCPUs (Intel Xeon)."]}